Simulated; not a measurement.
{"material": "amorphous Al₀.₈Y₀.₂O₁.₂₉N₀.₁₄ on AlGaAs₂", "family": "amorphous insulators on silicon, germanium and other cubic channels", "design": {"channel": "AlGaAs2", "host": "Al", "guest": "Y", "share": 0.2, "nitrogen": 0.1}, "what": "one periodic stack of amorphous Al₀.₈Y₀.₂O₁.₂₉N₀.₁₄ and AlGaAs₂(001), with two interfaces", "formula": "Al72Ga24Y12As40N10O87", "method": "A stack is periodic, with two abrupt interfaces on AlGaAs₂(001), and has no native oxide, interlayer, hydrogen or fixed charge. Both of the channel's faces end in Al and Ga. The insulator has just enough extra anions to take the electrons of the faces' cut bonds. The channel is an unstrained, ordered cell of eight atoms, and not a random alloy. The insulator was melted and quenched between the faces by the learned potential PET-MAD, with every mass set to 25 u, under restraints that keep the channel whole, its back bonds free of anions, the anions apart and the film unpolarised. Then r²SCAN relaxed it for up to about eight steps at one k-point, with the channel's inner planes held, and lined up the two sides by the potentials at their atoms. The insulator's edges are medians over 6 cells of the glass alone, which PET-MAD quenched and r²SCAN relaxed. They are from PBE0 with 1/ε∞ of exact exchange, in one snapshot of PET-MAD's zero-point and 300 K vibrations. The channel's edges are HSE06's at r²SCAN's lattice, with the valence edge raised as spin–orbit coupling raises r²SCAN's. The code is our DFT code, but for the channel's lattice and spin–orbit shift and the glass's ε∞, which are VASP's.", "check_against_measurements": {"summary": "This method failed its check, against internal photoemission from one group on 12 channels and photoemission from seven groups on silicon. Between channels, a change in the insulator's conduction edge over the channel's valence edge was 0.68 eV off (root mean square), where 0.5 was allowed and predicting no change gives 0.70. A change of insulator was 0.69 eV off for electrons, against 0.64, and 0.87 for holes, against 0.92. Without silica, both were about twice as far off as predicting no change. Against internal photoemission, the conduction edges of insulators other than silica lay 0.5 eV too low on silicon, on average, and 0.5 eV too high on germanium. Barriers for holes were 0.7 eV too high on average, and Al₂O₃'s and HfO₂'s on silicon 0.9 to 2.3 eV too high. Nine of the alloy channels weren't compared, SiGe among them. The channel's gap, which the barrier for electrons subtracts, is unchecked, as are the density, the permittivity and the bonds.", "properties": {}}, "caveats": ["The potential feels no long-range field, and it sets where the ions near the interface end up, and so the interface's dipole. Melting eight pairs again in r²SCAN moved their mean barriers by up to 0.7 eV, and the standard errors leave that out.", "A stack has a gap if r²SCAN gives it over 0.3 eV at its one k-point. The others are averaged in, and the mean is unsound if they are the majority.", "By our own rule, a cell is partly crystallised if its cations' strongest Bragg peak is over half a perfect crystal's. Glassy ones have 0.15 to 0.4 of it, and some lie between.", "The hybrid's gaps of these glasses can miss those of real films by about 2 eV either way. Silica's is 9.9 eV against a measured 8.9 (Afanas'ev and Stesmans, 2000)."], "this_stack": {"electron_barrier_ev": 1.761, "hole_barrier_ev": 2.597, "r2scan_gap_at_one_k_point_ev": 1.656}, "mean_of_all_stacks": {"electron_barrier_ev": 1.292, "hole_barrier_ev": 3.066, "percent_with_a_gap": 100.0}, "partly_crystallised": false, "strongest_bragg_peak_of_the_cations": 0.198, "mean_atom_of_the_channel_faces": {"bonds_to_insulator_anions": 2.0, "bonds_to_insulator_cations": 0.312, "bonds_along_the_face": 0.0, "share_with_under_four_bonds": 0.125}, "largest_force_left_ev_angstrom": 0.131, "quench_ps": 13.8, "structure_from_learned_potential": {"lattice_angstrom": [[11.347, 0.0, 0.0], [0.0, 11.347, 0.0], [0.0, 0.0, 30.814]], "sites_fractional": [["Al", 0.0178, 0.0505, 0.4665], ["Ga", 0.2457, 0.2508, 0.4411], ["Al", 0.0086, 0.5415, 0.4691], ["Ga", 0.2118, 0.7274, 0.4447], ["Al", 0.4831, 0.0185, 0.4795], ["Ga", 0.7116, 0.229, 0.4504], ["Al", 0.4755, 0.5828, 0.4839], ["Ga", 0.7435, 0.7506, 0.4603], ["As", 0.1084, 0.392, 0.4147], ["As", 0.3872, 0.1162, 0.4126], ["As", 0.1084, 0.8931, 0.4166], ["As", 0.3797, 0.6275, 0.4145], ["As", 0.6057, 0.3883, 0.4157], ["As", 0.8734, 0.1268, 0.4137], ["As", 0.6157, 0.887, 0.4203], ["As", 0.8666, 0.62, 0.4151], ["Al", 0.9972, 0.2535, 0.368], ["Ga", 0.2494, 0.9994, 0.3684], ["Al", 0.9926, 0.7506, 0.3698], ["Ga", 0.2488, 0.4984, 0.3681], ["Al", 0.5041, 0.253, 0.3678], ["Ga", 0.7471, 0.995, 0.3697], ["Al", 0.5072, 0.7569, 0.3697], ["Ga", 0.7439, 0.4909, 0.3685], ["As", 0.1246, 0.125, 0.3222], ["As", 0.3754, 0.375, 0.3222], ["As", 0.1246, 0.625, 0.3222], ["As", 0.3754, 0.875, 0.3222], ["As", 0.6246, 0.125, 0.3222], ["As", 0.8754, 0.375, 0.3222], ["As", 0.6246, 0.625, 0.3222], ["As", 0.8754, 0.875, 0.3222], ["Al", 0.0, 0.0, 0.2762], ["Ga", 0.25, 0.25, 0.2762], ["Al", 0.0, 0.5, 0.2762], ["Ga", 0.25, 0.75, 0.2762], ["Al", 0.5, 0.0, 0.2762], ["Ga", 0.75, 0.25, 0.2762], ["Al", 0.5, 0.5, 0.2762], ["Ga", 0.75, 0.75, 0.2762], ["As", 0.1246, 0.375, 0.2302], ["As", 0.3754, 0.125, 0.2302], ["As", 0.1246, 0.875, 0.2302], ["As", 0.3754, 0.625, 0.2302], ["As", 0.6246, 0.375, 0.2302], ["As", 0.8754, 0.125, 0.2302], ["As", 0.6246, 0.875, 0.2302], ["As", 0.8754, 0.625, 0.2302], ["Al", 0.0, 0.25, 0.1841], ["Ga", 0.25, 0.0, 0.1841], ["Al", 0.0, 0.75, 0.1841], ["Ga", 0.25, 0.5, 0.1841], ["Al", 0.5, 0.25, 0.1841], ["Ga", 0.75, 0.0, 0.1841], ["Al", 0.5, 0.75, 0.1841], ["Ga", 0.75, 0.5, 0.1841], ["As", 0.1246, 0.125, 0.1381], ["As", 0.3754, 0.375, 0.1381], ["As", 0.1246, 0.625, 0.1381], ["As", 0.3754, 0.875, 0.1381], ["As", 0.6246, 0.125, 0.1381], ["As", 0.8754, 0.375, 0.1381], ["As", 0.6246, 0.625, 0.1381], ["As", 0.8754, 0.875, 0.1381], ["Al", 0.0062, 0.9984, 0.0928], ["Ga", 0.2466, 0.2534, 0.0921], ["Al", 0.0002, 0.5007, 0.0937], ["Ga", 0.2554, 0.7458, 0.0909], ["Al", 0.5034, 0.005, 0.091], ["Ga", 0.7529, 0.2433, 0.0913], ["Al", 0.4984, 0.5016, 0.0891], ["Ga", 0.7434, 0.7549, 0.0928], ["As", 0.121, 0.3791, 0.0463], ["As", 0.3738, 0.133, 0.0455], ["As", 0.1288, 0.871, 0.0462], ["As", 0.3782, 0.628, 0.0381], ["As", 0.6266, 0.3722, 0.042], ["As", 0.8954, 0.1299, 0.0469], ["As", 0.6379, 0.8891, 0.0444], ["As", 0.8774, 0.6329, 0.0495], ["Al", 0.9818, 0.2828, 0.9963], ["Ga", 0.2707, 0.9812, 0.0035], ["Al", 0.0084, 0.7416, 0.9999], ["Ga", 0.2092, 0.527, 0.9986], ["Al", 0.4837, 0.2577, 0.9946], ["Ga", 0.813, 0.9746, 0.001], ["Al", 0.4946, 0.7897, 0.998], ["Ga", 0.8022, 0.4688, 0.0101], ["N", 0.0031, 0.0711, 0.5992], ["Al", 0.9858, 0.4132, 0.5622], ["O", 0.6417, 0.3085, 0.7175], ["O", 0.7339, 0.0097, 0.8215], ["Al", 0.6427, 0.7938, 0.9122], ["O", 0.9927, 0.7122, 0.8929], ["O", 0.4062, 0.5513, 0.9097], ["O", 0.6227, 0.0231, 0.6933], ["O", 0.6016, 0.7736, 0.6607], ["Al", 0.358, 0.0811, 0.7113], ["O", 0.8112, 0.9263, 0.642], ["O", 0.0112, 0.972, 0.9016], ["O", 0.2134, 0.4427, 0.9467], ["O", 0.773, 0.0603, 0.9534], ["Al", 0.0925, 0.6032, 0.7384], ["N", 0.8904, 0.3957, 0.969], ["O", 0.1927, 0.2644, 0.7988], ["Al", 0.2483, 0.5364, 0.8185], ["O", 0.6378, 0.8812, 0.559], ["O", 0.4059, 0.9861, 0.593], ["O", 0.5277, 0.4377, 0.6536], ["O", 0.9903, 0.1069, 0.8163], ["Y", 0.8107, 0.9164, 0.563], ["Al", 0.449, 0.7154, 0.7784], ["N", 0.9435, 0.3705, 0.8528], ["O", 0.0577, 0.8598, 0.8251], ["O", 0.8388, 0.7755, 0.5086], ["O", 0.1712, 0.501, 0.7703], ["O", 0.7733, 0.6222, 0.5743], ["Al", 0.5455, 0.2779, 0.9101], ["Al", 0.371, 0.4247, 0.5281], ["O", 0.454, 0.204, 0.7021], ["Y", 0.7148, 0.4716, 0.5257], ["O", 0.4454, 0.6775, 0.7169], ["O", 0.1427, 0.3189, 0.6349], ["O", 0.351, 0.5867, 0.5221], ["Al", 0.6074, 0.1726, 0.6891], ["Al", 0.6174, 0.6914, 0.7153], ["Al", 0.6966, 0.8947, 0.6806], ["O", 0.3861, 0.8843, 0.9772], ["O", 0.7659, 0.108, 0.5649], ["O", 0.4407, 0.8701, 0.509], ["N", 0.0011, 0.5609, 0.6926], ["Y", 0.3692, 0.9599, 0.9059], ["O", 0.7801, 0.831, 0.8923], ["Al", 0.6164, 0.0977, 0.8352], ["O", 0.9837, 0.7806, 0.5795], ["Al", 0.1434, 0.9969, 0.6884], ["O", 0.0938, 0.6319, 0.9745], ["Al", 0.2975, 0.3675, 0.6342], ["Al", 0.4352, 0.6574, 0.8696], ["O", 0.0126, 0.3184, 0.7049], ["O", 0.6621, 0.3818, 0.9162], ["Y", 0.0913, 0.6848, 0.639], ["Al", 0.4787, 0.3677, 0.7055], ["Al", 0.9015, 0.6697, 0.5459], ["O", 0.448, 0.366, 0.9551], ["Al", 0.8557, 0.0619, 0.7913], ["O", 0.1079, 0.8901, 0.6443], ["O", 0.5673, 0.9304, 0.9167], ["Y", 0.8375, 0.2866, 0.9101], ["O", 0.5972, 0.7217, 0.9627], ["O", 0.2088, 0.6851, 0.7114], ["Y", 0.7249, 0.8082, 0.8004], ["Al", 0.3611, 0.608, 0.5814], ["O", 0.516, 0.4466, 0.5091], ["Al", 0.8441, 0.5045, 0.7065], ["Al", 0.0823, 0.0108, 0.8498], ["N", 0.2961, 0.6674, 0.6309], ["Y", 0.0758, 0.5294, 0.9056], ["Y", 0.6509, 0.5842, 0.6261], ["N", 0.4091, 0.5872, 0.8166], ["O", 0.6517, 0.1655, 0.8862], ["O", 0.0656, 0.2714, 0.5481], ["Al", 0.4143, 0.9483, 0.7999], ["Y", 0.423, 0.8393, 0.6396], ["O", 0.6117, 0.108, 0.4855], ["O", 0.3725, 0.0814, 0.5175], ["O", 0.3475, 0.7833, 0.8774], ["O", 0.1592, 0.6571, 0.8405], ["O", 0.7451, 0.2853, 0.5071], ["Al", 0.8406, 0.4715, 0.8148], ["O", 0.8448, 0.4172, 0.6573], ["Y", 0.3984, 0.2349, 0.8076], ["Al", 0.5503, 0.7775, 0.5368], ["O", 0.0004, 0.1951, 0.9511], ["N", 0.3245, 0.9315, 0.6912], ["Al", 0.1973, 0.2046, 0.5228], ["Al", 0.0798, 0.9169, 0.5883], ["O", 0.1426, 0.1424, 0.4751], ["Al", 0.0908, 0.0939, 0.9267], ["Al", 0.0655, 0.2543, 0.8345], ["Al", 0.33, 0.4131, 0.9078], ["O", 0.8404, 0.1844, 0.6609], ["O", 0.2218, 0.041, 0.95], ["O", 0.9927, 0.0616, 0.6958], ["O", 0.6385, 0.2268, 0.6369], ["Al", 0.9225, 0.8426, 0.9129], ["O", 0.6794, 0.4289, 0.8122], ["O", 0.124, 0.9051, 0.7349], ["O", 0.3787, 0.0711, 0.7682], ["O", 0.8645, 0.6237, 0.8251], ["O", 0.238, 0.1541, 0.5745], ["O", 0.1194, 0.6407, 0.4781], ["O", 0.2147, 0.1386, 0.6998], ["Al", 0.9135, 0.1604, 0.5555], ["O", 0.233, 0.9625, 0.8531], ["O", 0.8803, 0.9207, 0.7706], ["N", 0.9312, 0.5159, 0.5206], ["O", 0.499, 0.6846, 0.5804], ["O", 0.3448, 0.4472, 0.585], ["O", 0.943, 0.048, 0.5152], ["N", 0.3171, 0.4336, 0.6889], ["O", 0.7161, 0.5865, 0.6938], ["O", 0.1224, 0.1596, 0.8765], ["Al", 0.2295, 0.8079, 0.8365], ["Al", 0.3287, 0.5977, 0.686], ["O", 0.6023, 0.6711, 0.4965], ["Al", 0.6557, 0.1775, 0.5345], ["O", 0.4678, 0.0458, 0.8442], ["O", 0.395, 0.2508, 0.6214], ["O", 0.4209, 0.3037, 0.8766], ["Al", 0.0024, 0.7, 0.833], ["O", 0.9148, 0.8456, 0.9724], ["O", 0.1943, 0.8996, 0.5521], ["O", 0.0357, 0.5028, 0.6056], ["Al", 0.7759, 0.3019, 0.627], ["Al", 0.1097, 0.1972, 0.6017], ["Y", 0.5689, 0.534, 0.9416], ["O", 0.8261, 0.1867, 0.7574], ["O", 0.5351, 0.8461, 0.7978], ["O", 0.223, 0.4456, 0.8648], ["O", 0.5862, 0.6768, 0.881], ["O", 0.5268, 0.2249, 0.5609], ["O", 0.6015, 0.6389, 0.772], ["N", 0.316, 0.8167, 0.7857], ["Al", 0.261, 0.8291, 0.7307], ["Al", 0.7071, 0.3071, 0.7693], ["O", 0.6012, 0.2119, 0.7988], ["O", 0.463, 0.3949, 0.7644], ["O", 0.8833, 0.3041, 0.5832], ["Al", 0.6377, 0.061, 0.9302], ["Al", 0.9068, 0.0465, 0.6477], ["Al", 0.9191, 0.1984, 0.7102], ["Al", 0.0099, 0.4232, 0.6571], ["Al", 0.3996, 0.1402, 0.5786], ["Al", 0.3349, 0.9446, 0.5431], ["O", 0.7095, 0.8123, 0.7299], ["O", 0.6666, 0.4054, 0.5892], ["O", 0.5308, 0.1596, 0.9529], ["O", 0.8358, 0.4301, 0.7577], ["Al", 0.5451, 0.503, 0.7947], ["O", 0.0163, 0.7037, 0.7714], ["Y", 0.1868, 0.3223, 0.7308], ["Al", 0.5394, 0.3221, 0.611], ["Al", 0.0156, 0.8571, 0.7683], ["O", 0.2855, 0.3186, 0.502]]}, "structure_after_r2scan": {"lattice_angstrom": [[11.347, 0.0, 0.0], [0.0, 11.347, 0.0], [0.0, 0.0, 30.814]], "sites_fractional": [["Al", 0.0106, 0.0438, 0.4659], ["Ga", 0.2401, 0.244, 0.4417], ["Al", 0.0026, 0.5326, 0.4692], ["Ga", 0.2078, 0.7236, 0.4473], ["Al", 0.4767, 0.0074, 0.4791], ["Ga", 0.7031, 0.2208, 0.4511], ["Al", 0.4679, 0.5705, 0.4828], ["Ga", 0.7355, 0.7394, 0.4611], ["As", 0.1067, 0.3868, 0.4148], ["As", 0.383, 0.1133, 0.4129], ["As", 0.1073, 0.8882, 0.4169], ["As", 0.3732, 0.6263, 0.4145], ["As", 0.6049, 0.3839, 0.4156], ["As", 0.868, 0.1255, 0.4139], ["As", 0.6135, 0.881, 0.4211], ["As", 0.8629, 0.6164, 0.415], ["Al", 0.9938, 0.2504, 0.368], ["Ga", 0.2469, 0.9967, 0.3685], ["Al", 0.9905, 0.7479, 0.3701], ["Ga", 0.2462, 0.4961, 0.3685], ["Al", 0.5007, 0.2502, 0.3681], ["Ga", 0.7441, 0.9923, 0.3702], ["Al", 0.5037, 0.7539, 0.37], ["Ga", 0.7419, 0.4885, 0.3684], ["As", 0.1246, 0.125, 0.3222], ["As", 0.3754, 0.375, 0.3222], ["As", 0.1246, 0.625, 0.3222], ["As", 0.3754, 0.875, 0.3222], ["As", 0.6246, 0.125, 0.3222], ["As", 0.8754, 0.375, 0.3222], ["As", 0.6246, 0.625, 0.3222], ["As", 0.8754, 0.875, 0.3222], ["Al", 0.0, 0.0, 0.2762], ["Ga", 0.25, 0.25, 0.2762], ["Al", 0.0, 0.5, 0.2762], ["Ga", 0.25, 0.75, 0.2762], ["Al", 0.5, 0.0, 0.2762], ["Ga", 0.75, 0.25, 0.2762], ["Al", 0.5, 0.5, 0.2762], ["Ga", 0.75, 0.75, 0.2762], ["As", 0.1246, 0.375, 0.2302], ["As", 0.3754, 0.125, 0.2302], ["As", 0.1246, 0.875, 0.2302], ["As", 0.3754, 0.625, 0.2302], ["As", 0.6246, 0.375, 0.2302], ["As", 0.8754, 0.125, 0.2302], ["As", 0.6246, 0.875, 0.2302], ["As", 0.8754, 0.625, 0.2302], ["Al", 0.0, 0.25, 0.1841], ["Ga", 0.25, 0.0, 0.1841], ["Al", 0.0, 0.75, 0.1841], ["Ga", 0.25, 0.5, 0.1841], ["Al", 0.5, 0.25, 0.1841], ["Ga", 0.75, 0.0, 0.1841], ["Al", 0.5, 0.75, 0.1841], ["Ga", 0.75, 0.5, 0.1841], ["As", 0.1246, 0.125, 0.1381], ["As", 0.3754, 0.375, 0.1381], ["As", 0.1246, 0.625, 0.1381], ["As", 0.3754, 0.875, 0.1381], ["As", 0.6246, 0.125, 0.1381], ["As", 0.8754, 0.375, 0.1381], ["As", 0.6246, 0.625, 0.1381], ["As", 0.8754, 0.875, 0.1381], ["Al", 0.0068, 0.9978, 0.0925], ["Ga", 0.2489, 0.2503, 0.0926], ["Al", 0.0015, 0.4979, 0.0933], ["Ga", 0.2568, 0.744, 0.0914], ["Al", 0.5058, 0.0021, 0.0906], ["Ga", 0.7549, 0.2417, 0.0913], ["Al", 0.5022, 0.4985, 0.089], ["Ga", 0.746, 0.7521, 0.0924], ["As", 0.1223, 0.3732, 0.0467], ["As", 0.3735, 0.1274, 0.0457], ["As", 0.1292, 0.8678, 0.0465], ["As", 0.3801, 0.6245, 0.0394], ["As", 0.6303, 0.3688, 0.041], ["As", 0.8951, 0.1284, 0.0457], ["As", 0.641, 0.8862, 0.0434], ["As", 0.8773, 0.6276, 0.0484], ["Al", 0.9886, 0.2774, 0.9944], ["Ga", 0.2736, 0.9736, 0.0032], ["Al", 0.0111, 0.7364, 0.0004], ["Ga", 0.2139, 0.5218, 0.0003], ["Al", 0.4882, 0.2489, 0.9958], ["Ga", 0.8163, 0.9711, 0.9993], ["Al", 0.4978, 0.7806, 0.9984], ["Ga", 0.8093, 0.4622, 0.0073], ["N", 0.9941, 0.0561, 0.5992], ["Al", 0.9754, 0.4001, 0.5629], ["O", 0.6303, 0.288, 0.7175], ["O", 0.7223, 0.9955, 0.8219], ["Al", 0.6412, 0.7822, 0.9127], ["O", 0.9886, 0.698, 0.8955], ["O", 0.4079, 0.5371, 0.9103], ["O", 0.5988, 0.0038, 0.6884], ["O", 0.5939, 0.7545, 0.6601], ["Al", 0.3449, 0.0641, 0.713], ["O", 0.8002, 0.9108, 0.6423], ["O", 0.0157, 0.9555, 0.9016], ["O", 0.2156, 0.4342, 0.9493], ["O", 0.7772, 0.0541, 0.9504], ["Al", 0.0829, 0.5855, 0.7401], ["N", 0.901, 0.3916, 0.966], ["O", 0.1824, 0.2482, 0.7981], ["Al", 0.2404, 0.5167, 0.8204], ["O", 0.6293, 0.8728, 0.5542], ["O", 0.3958, 0.9723, 0.5927], ["O", 0.5201, 0.4218, 0.6545], ["O", 0.9875, 0.0817, 0.8151], ["Y", 0.8016, 0.9022, 0.5629], ["Al", 0.4375, 0.701, 0.7796], ["N", 0.9274, 0.3312, 0.8501], ["O", 0.0558, 0.8397, 0.827], ["O", 0.8311, 0.761, 0.5093], ["O", 0.1638, 0.4848, 0.7716], ["O", 0.7644, 0.6082, 0.5749], ["Al", 0.5436, 0.2658, 0.9109], ["Al", 0.3638, 0.4138, 0.5282], ["O", 0.4391, 0.1885, 0.7025], ["Y", 0.7047, 0.4607, 0.5264], ["O", 0.4366, 0.6624, 0.7169], ["O", 0.1337, 0.3052, 0.6345], ["O", 0.3437, 0.5749, 0.5214], ["Al", 0.5914, 0.1552, 0.6885], ["Al", 0.6061, 0.6767, 0.7162], ["Al", 0.6831, 0.8791, 0.6798], ["O", 0.3875, 0.8738, 0.9779], ["O", 0.7574, 0.0943, 0.5648], ["O", 0.4293, 0.8567, 0.5074], ["N", 0.991, 0.5421, 0.6943], ["Y", 0.3675, 0.9423, 0.9066], ["O", 0.779, 0.8191, 0.8931], ["Al", 0.6049, 0.084, 0.8357], ["O", 0.9749, 0.7664, 0.5798], ["Al", 0.1324, 0.9794, 0.6897], ["O", 0.0989, 0.6269, 0.9758], ["Al", 0.288, 0.3553, 0.634], ["Al", 0.4306, 0.6438, 0.8702], ["O", 0.0022, 0.2996, 0.7042], ["O", 0.6624, 0.3677, 0.9175], ["Y", 0.0823, 0.669, 0.6407], ["Al", 0.4675, 0.3526, 0.706], ["Al", 0.893, 0.6553, 0.5468], ["O", 0.4489, 0.354, 0.9559], ["Al", 0.8481, 0.0425, 0.7925], ["O", 0.0954, 0.8746, 0.6449], ["O", 0.5664, 0.9192, 0.9175], ["Y", 0.8341, 0.2657, 0.9107], ["O", 0.5975, 0.7091, 0.9627], ["O", 0.1965, 0.6672, 0.711], ["Y", 0.7041, 0.8003, 0.8011], ["Al", 0.3526, 0.5976, 0.581], ["O", 0.5074, 0.4343, 0.5077], ["Al", 0.8342, 0.4862, 0.7084], ["Al", 0.0844, 0.9924, 0.849], ["N", 0.2873, 0.6544, 0.631], ["Y", 0.0734, 0.5197, 0.9107], ["Y", 0.6461, 0.5662, 0.6282], ["N", 0.4008, 0.571, 0.8178], ["O", 0.6454, 0.1529, 0.8858], ["O", 0.0559, 0.2595, 0.5485], ["Al", 0.3864, 0.9343, 0.8043], ["Y", 0.4143, 0.828, 0.6407], ["O", 0.6041, 0.1, 0.4846], ["O", 0.367, 0.0682, 0.5172], ["O", 0.3368, 0.7655, 0.8787], ["O", 0.1515, 0.6364, 0.8426], ["O", 0.7365, 0.2748, 0.5077], ["Al", 0.8338, 0.4418, 0.8161], ["O", 0.8319, 0.4026, 0.658], ["Y", 0.388, 0.2205, 0.8089], ["Al", 0.5396, 0.7662, 0.5355], ["O", 0.0047, 0.1829, 0.9508], ["N", 0.3093, 0.9156, 0.6919], ["Al", 0.1864, 0.1962, 0.523], ["Al", 0.0714, 0.9016, 0.5888], ["O", 0.1357, 0.1356, 0.4743], ["Al", 0.0922, 0.08, 0.926], ["Al", 0.0555, 0.2303, 0.8332], ["Al", 0.3288, 0.4005, 0.9094], ["O", 0.8308, 0.1668, 0.6613], ["O", 0.2244, 0.0283, 0.9487], ["O", 0.9816, 0.0434, 0.6964], ["O", 0.6283, 0.2114, 0.6369], ["Al", 0.9215, 0.8309, 0.9135], ["O", 0.6685, 0.4113, 0.8119], ["O", 0.11, 0.8852, 0.7355], ["O", 0.3623, 0.0557, 0.77], ["O", 0.8702, 0.5866, 0.8303], ["O", 0.2288, 0.1412, 0.5736], ["O", 0.1122, 0.6334, 0.4777], ["O", 0.202, 0.1218, 0.7005], ["Al", 0.9044, 0.1469, 0.5558], ["O", 0.2396, 0.9461, 0.8476], ["O", 0.8695, 0.8983, 0.7737], ["N", 0.9251, 0.5038, 0.5205], ["O", 0.4885, 0.6762, 0.5793], ["O", 0.3359, 0.4364, 0.5847], ["O", 0.935, 0.0391, 0.5144], ["N", 0.3074, 0.4198, 0.6886], ["O", 0.7084, 0.5724, 0.6963], ["O", 0.1221, 0.1392, 0.8746], ["Al", 0.2201, 0.7848, 0.8369], ["Al", 0.3197, 0.5835, 0.6859], ["O", 0.5941, 0.6593, 0.4954], ["Al", 0.6478, 0.1651, 0.5346], ["O", 0.4574, 0.0343, 0.8461], ["O", 0.3852, 0.2389, 0.6207], ["O", 0.4184, 0.2909, 0.8777], ["Al", 0.9956, 0.6767, 0.8353], ["O", 0.9156, 0.8394, 0.9729], ["O", 0.1851, 0.8864, 0.552], ["O", 0.0232, 0.4893, 0.6068], ["Al", 0.7666, 0.2842, 0.6282], ["Al", 0.1012, 0.1819, 0.6022], ["Y", 0.5703, 0.5207, 0.9421], ["O", 0.8162, 0.1647, 0.7578], ["O", 0.515, 0.8354, 0.8], ["O", 0.2182, 0.4284, 0.8674], ["O", 0.5816, 0.6713, 0.8796], ["O", 0.5185, 0.211, 0.5608], ["O", 0.5903, 0.6267, 0.7733], ["N", 0.3014, 0.7939, 0.7854], ["Al", 0.248, 0.8108, 0.7308], ["Al", 0.6955, 0.2879, 0.7692], ["O", 0.5893, 0.1946, 0.7981], ["O", 0.4533, 0.381, 0.7644], ["O", 0.874, 0.2896, 0.5843], ["Al", 0.6371, 0.0502, 0.9304], ["Al", 0.8981, 0.0293, 0.648], ["Al", 0.9089, 0.1799, 0.7108], ["Al", 0.9981, 0.4077, 0.6577], ["Al", 0.3906, 0.1273, 0.5781], ["Al", 0.3258, 0.9319, 0.5424], ["O", 0.6911, 0.8032, 0.7306], ["O", 0.6551, 0.3925, 0.5891], ["O", 0.5363, 0.1497, 0.9551], ["O", 0.8248, 0.4063, 0.7581], ["Al", 0.5357, 0.4877, 0.7954], ["O", 0.0061, 0.6844, 0.7737], ["Y", 0.1774, 0.3065, 0.7304], ["Al", 0.5303, 0.3079, 0.6112], ["Al", 0.0061, 0.8376, 0.7709], ["O", 0.2768, 0.3088, 0.5022]]}, "definitions": "The barrier for holes is the channel's valence edge less the insulator's, and that for electrons is the insulator's conduction edge less the channel's. By our own rule, the glass's valence edge passes over one filled level for every 20 anions, which in oxides usually puts it 0.2 to 0.7 eV under the highest, and with nitrogen can put it further. Its conduction edge passes over up to as many empty levels that are spread over fewer than ten atoms.", "run_times": ["r²SCAN and HSE06 on the channel's crystal in our DFT code (8 atoms): 41 s on 16 vCPUs (AMD EPYC).", "melt, quench and vibrations of the glass with PET-MAD, 6 runs (119 atoms): 2,649 to 3,465 s each on 4 vCPUs (AMD EPYC).", "r²SCAN relaxation of the glass in our DFT code, 6 runs (119 atoms): 105 to 296 s each on 16 vCPUs (AMD EPYC, Intel Xeon).", "levels of the glass in our DFT code, once with HSE06 and twice with dielectric-dependent PBE0, 6 runs (119 atoms): 175 to 276 s each on 16 vCPUs (AMD EPYC, Intel Xeon).", "melt and quench of the insulator on the channel with PET-MAD, 10 runs (245 atoms): 1,083 to 1,680 s each on 16 vCPUs (AMD EPYC).", "r²SCAN relaxation of the stack in our DFT code, 10 runs (245 atoms): 152 to 309 s each on 16 vCPUs (AMD EPYC, Intel Xeon)."]}